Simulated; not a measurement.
{"material": "amorphous Mg₀.₆Sc₀.₄O₁.₂ on monolayer MoTe₂", "family": "amorphous insulators on monolayer channels", "design": {"channel": "MoTe2", "host": "Mg", "guest": "Sc", "share": 0.4, "nitrogen": 0}, "what": "one periodic stack of amorphous Mg₀.₆Sc₀.₄O₁.₂ and monolayer MoTe₂, with two interfaces", "formula": "Mg45Mo12Sc30H8O94Te24", "method": "A stack is periodic, with one perfect trigonal prismatic sheet of 12 formula units between the two faces of a film of the insulator. The film was melted and quenched alone by the learned potential PET-MAD, with every mass set to 25 u, and four hydrogens on each face, which extra anions balance (two H₂O in an oxide). Restraints kept it within 21 Å, the anions apart, and each hydrogen on an anion near its face. That potential, with D3's dispersion, laid the sheet on the film and set the stack's height. Then r²SCAN+rVV10 relaxed its atoms for up to about eight steps at Γ, and r²SCAN at one other k-point lined up the sheet and the film's middle by the potentials at their atoms. The insulator's edges are medians over 6 cells of the glass alone, which PET-MAD quenched and r²SCAN relaxed. They are from PBE0 with 1/ε∞ of exact exchange, in one snapshot of PET-MAD's zero-point and 300 K vibrations. The sheet is cut from the 2H crystal, as r²SCAN+rVV10 relaxes that. Its edges are the free sheet's in HSE06, each moved as spin–orbit coupling moves r²SCAN's. The code is our DFT code, but for the crystal, the spin–orbit shifts and the glass's ε∞, which are VASP's.", "check_against_measurements": {"summary": "This method failed its check, against 20 barriers for holes by photoemission on MoS₂ and WS₂ of one or more layers. A change of insulator was 1.31 eV off (root mean square), where 0.5 was allowed and predicting no change gives 1.28. The values were 1.0 eV off, and the worst, one each of TiO₂ and ZnO, 2.5 eV. Three changes of channel on silica were 0.95 eV off, against 0.57. Six conduction edges by internal photoemission were from 0.4 eV too low to 1.4 eV too high. These figures are from before hydrogen was tethered to the anions in the melt. The channel's gap, which the barrier for electrons subtracts, is unchecked, as are the density, the permittivity and the bonds.", "properties": {}}, "caveats": ["The barriers rest on the dipoles of the film's faces, which the potential and the assumed amount of hydrogen set, and the standard errors leave that out. The potential feels no long-range field, and nothing keeps a film unpolarised. So a stack's barriers are for the film's middle, between faces whose own can differ by 2 eV. An insulator that is grown on a sheet may meet it quite differently, and its screening of the sheet's gap isn't included.", "A stack has a gap if r²SCAN gives it over 0.3 eV at its one k-point. The others are averaged in, and the mean is unsound if they are the majority.", "By our own rule, a cell is partly crystallised if its cations' strongest Bragg peak is over half a perfect crystal's. Glassy ones have 0.15 to 0.4 of it, and some lie between.", "The hybrid's gaps of these glasses can miss those of real films by about 2 eV either way. Silica's is 9.9 eV against a measured 8.9 (Afanas'ev and Stesmans, 2000).", "The quick quench leaves defects in some films, such as molecules of water, or silicon with under four anions."], "this_stack": {"electron_barrier_ev": 2.91, "hole_barrier_ev": 1.588, "r2scan_gap_at_one_k_point_ev": 1.43}, "mean_of_all_stacks": {"electron_barrier_ev": 2.677, "hole_barrier_ev": 1.82, "percent_with_a_gap": 100.0}, "partly_crystallised": false, "strongest_bragg_peak_of_the_cations": 0.318, "closest_pair_across_without_hydrogen": {"atoms": "Te–Mg", "angstrom": 2.95}, "hydrogens_on_no_anion": 0, "oxygens_with_two_or_more_hydrogens": 0, "quench_ps": 14.1, "structure_from_learned_potential": {"lattice_angstrom": [[12.271, 0.0, 0.0], [-6.135, 10.627, 0.0], [0.0, 0.0, 25.316]], "sites_fractional": [["Mo", 0.1923, 0.6552, 0.0659], ["Te", 0.8572, 0.3204, 0.9959], ["Te", 0.8594, 0.3205, 0.1386], ["Mo", 0.358, 0.9884, 0.0673], ["Te", 0.0241, 0.6517, 0.9963], ["Te", 0.0278, 0.6557, 0.1384], ["Mo", 0.1929, 0.1582, 0.0659], ["Te", 0.8572, 0.8202, 0.9966], ["Te", 0.861, 0.8231, 0.139], ["Mo", 0.3628, 0.4883, 0.0666], ["Te", 0.0244, 0.1545, 0.9952], ["Te", 0.0266, 0.1569, 0.1373], ["Mo", 0.5273, 0.8218, 0.0677], ["Te", 0.1937, 0.4873, 0.9958], ["Te", 0.1937, 0.4878, 0.1341], ["Mo", 0.5254, 0.3212, 0.068], ["Te", 0.192, 0.9886, 0.9961], ["Te", 0.1891, 0.99, 0.1365], ["Mo", 0.6944, 0.6545, 0.0694], ["Te", 0.3615, 0.3222, 0.9951], ["Te", 0.3587, 0.3215, 0.1381], ["Mo", 0.8593, 0.9886, 0.0673], ["Te", 0.5311, 0.656, 0.9981], ["Te", 0.5261, 0.6546, 0.1394], ["Mo", 0.6926, 0.1547, 0.0676], ["Te", 0.3605, 0.823, 0.9965], ["Te", 0.3584, 0.8192, 0.1369], ["Mo", 0.8593, 0.4867, 0.0683], ["Te", 0.5252, 0.1543, 0.9969], ["Te", 0.525, 0.1533, 0.1385], ["Mo", 0.0245, 0.8205, 0.0668], ["Te", 0.6931, 0.4875, 0.9979], ["Te", 0.6925, 0.4865, 0.1399], ["Mo", 0.0234, 0.3203, 0.066], ["Te", 0.6924, 0.9884, 0.9966], ["Te", 0.6931, 0.9883, 0.1387], ["Sc", 0.6606, 0.6178, 0.5291], ["O", 0.9927, 0.7491, 0.3751], ["Sc", 0.4931, 0.5704, 0.6627], ["Sc", 0.4219, 0.0116, 0.6984], ["Mg", 0.7254, 0.2443, 0.5115], ["Mg", 0.2961, 0.6563, 0.3092], ["Mg", 0.302, 0.0776, 0.603], ["O", 0.8037, 0.2859, 0.4394], ["O", 0.1837, 0.5752, 0.6843], ["Sc", 0.8488, 0.882, 0.72], ["Mg", 0.9975, 0.1838, 0.7346], ["O", 0.5871, 0.4793, 0.6832], ["Sc", 0.5014, 0.2328, 0.779], ["O", 0.576, 0.8947, 0.3967], ["Sc", 0.3934, 0.8745, 0.3857], ["Sc", 0.4403, 0.6826, 0.557], ["Mg", 0.6132, 0.9034, 0.3179], ["O", 0.1349, 0.3611, 0.7397], ["Mg", 0.0008, 0.7581, 0.6894], ["O", 0.0706, 0.9353, 0.4595], ["Mg", 0.8545, 0.5775, 0.3474], ["Mg", 0.8528, 0.3197, 0.3555], ["O", 0.0359, 0.0453, 0.7403], ["O", 0.6683, 0.7408, 0.6871], ["O", 0.9888, 0.7117, 0.8624], ["O", 0.5228, 0.2203, 0.6983], ["O", 0.6831, 0.5633, 0.3368], ["Sc", 0.2064, 0.0946, 0.4963], ["O", 0.27, 0.6563, 0.3944], ["Mg", 0.3394, 0.3717, 0.5874], ["Mg", 0.6063, 0.3578, 0.6346], ["O", 0.4239, 0.2731, 0.6072], ["O", 0.2494, 0.0787, 0.6786], ["O", 0.2047, 0.1395, 0.3442], ["O", 0.078, 0.6636, 0.4633], ["O", 0.3398, 0.3087, 0.511], ["O", 0.29, 0.4083, 0.4151], ["O", 0.3366, 0.1488, 0.4359], ["O", 0.3355, 0.5877, 0.4905], ["O", 0.0742, 0.1718, 0.4855], ["Mg", 0.1593, 0.8446, 0.2864], ["O", 0.3026, 0.8211, 0.7044], ["Sc", 0.8751, 0.3379, 0.8135], ["O", 0.8475, 0.6255, 0.731], ["Mg", 0.7197, 0.971, 0.5341], ["O", 0.6651, 0.4708, 0.5667], ["O", 0.002, 0.4011, 0.6243], ["Mg", 0.9317, 0.7377, 0.7939], ["O", 0.3936, 0.6565, 0.8939], ["O", 0.0421, 0.674, 0.6337], ["O", 0.1541, 0.691, 0.3046], ["O", 0.4851, 0.2037, 0.2836], ["Sc", 0.7577, 0.4313, 0.7305], ["Mg", 0.4559, 0.5453, 0.8733], ["O", 0.4504, 0.5816, 0.7424], ["O", 0.3065, 0.4454, 0.8355], ["Mg", 0.9205, 0.9592, 0.454], ["O", 0.3758, 0.9678, 0.6213], ["O", 0.4297, 0.8396, 0.309], ["O", 0.8993, 0.5747, 0.2725], ["O", 0.7225, 0.3656, 0.3498], ["Sc", 0.5214, 0.0385, 0.5716], ["Sc", 0.0738, 0.3077, 0.2667], ["O", 0.3142, 0.9633, 0.2442], ["Mg", 0.1428, 0.3786, 0.6558], ["O", 0.0621, 0.3981, 0.4703], ["Sc", 0.2382, 0.7341, 0.6357], ["O", 0.6065, 0.7775, 0.5195], ["O", 0.1318, 0.0516, 0.5759], ["O", 0.6984, 0.8149, 0.298], ["O", 0.7932, 0.7723, 0.7846], ["Sc", 0.2897, 0.3493, 0.335], ["O", 0.2237, 0.2841, 0.2601], ["Sc", 0.6055, 0.8696, 0.6688], ["Mg", 0.4125, 0.3486, 0.4364], ["O", 0.0999, 0.3162, 0.3457], ["Sc", 0.7225, 0.1197, 0.738], ["O", 0.8869, 0.4459, 0.5356], ["O", 0.3575, 0.0276, 0.7736], ["O", 0.2543, 0.6694, 0.7907], ["O", 0.3874, 0.5516, 0.3218], ["O", 0.7901, 0.1939, 0.6701], ["O", 0.7928, 0.7681, 0.4569], ["Mg", 0.3929, 0.5961, 0.4138], ["Mg", 0.9768, 0.5525, 0.88], ["Sc", 0.8595, 0.5619, 0.582], ["Mg", 0.5937, 0.3797, 0.3151], ["O", 0.7855, 0.994, 0.7007], ["Sc", 0.5785, 0.6427, 0.3231], ["O", 0.489, 0.553, 0.5779], ["O", 0.7969, 0.0221, 0.4595], ["O", 0.3494, 0.8812, 0.4596], ["O", 0.3219, 0.3955, 0.665], ["O", 0.9335, 0.4551, 0.7466], ["Sc", 0.4786, 0.0218, 0.2878], ["O", 0.5802, 0.2502, 0.4754], ["O", 0.6196, 0.5619, 0.878], ["Sc", 0.2504, 0.7071, 0.4842], ["Mg", 0.4404, 0.0707, 0.4652], ["Mg", 0.6947, 0.6148, 0.4157], ["Mg", 0.9987, 0.5163, 0.6729], ["O", 0.3398, 0.2495, 0.7611], ["O", 0.1732, 0.506, 0.2609], ["Mg", 0.8819, 0.9087, 0.3011], ["Mg", 0.9695, 0.1371, 0.357], ["Sc", 0.8167, 0.2996, 0.6121], ["Mg", 0.021, 0.52, 0.285], ["O", 0.9537, 0.8731, 0.6582], ["O", 0.0287, 0.1796, 0.6489], ["Mg", 0.3486, 0.6801, 0.7239], ["Mg", 0.6613, 0.4285, 0.8584], ["O", 0.2604, 0.9386, 0.3534], ["Mg", 0.6598, 0.8207, 0.4427], ["O", 0.6361, 0.9728, 0.602], ["O", 0.5069, 0.0704, 0.3764], ["O", 0.7981, 0.4399, 0.6494], ["O", 0.0947, 0.8432, 0.7575], ["O", 0.8551, 0.7085, 0.5504], ["O", 0.4403, 0.712, 0.6457], ["Sc", 0.2171, 0.3756, 0.4903], ["O", 0.5536, 0.9655, 0.7182], ["O", 0.956, 0.1051, 0.2771], ["Sc", 0.2012, 0.0479, 0.754], ["Mg", 0.0283, 0.4002, 0.5506], ["Sc", 0.0859, 0.9381, 0.3738], ["O", 0.2943, 0.7253, 0.5614], ["Mg", 0.1265, 0.1007, 0.2732], ["Mg", 0.2419, 0.8224, 0.7747], ["Sc", 0.3622, 0.1361, 0.3608], ["Mg", 0.8428, 0.0838, 0.6311], ["O", 0.636, 0.0391, 0.2676], ["Sc", 0.6855, 0.3781, 0.4247], ["O", 0.4482, 0.3378, 0.3601], ["O", 0.1716, 0.3593, 0.5683], ["Mg", 0.1115, 0.5061, 0.7618], ["O", 0.9396, 0.9736, 0.3753], ["Sc", 0.5067, 0.3015, 0.534], ["O", 0.6948, 0.2569, 0.7747], ["O", 0.8665, 0.2159, 0.5483], ["Sc", 0.6785, 0.0743, 0.4184], ["Mg", 0.8105, 0.1445, 0.277], ["O", 0.9963, 0.4901, 0.3717], ["O", 0.6033, 0.0528, 0.498], ["Mg", 0.9385, 0.8797, 0.5811], ["O", 0.9184, 0.3266, 0.2773], ["Mg", 0.2421, 0.5603, 0.8502], ["Mg", 0.0831, 0.0552, 0.6592], ["O", 0.8071, 0.1375, 0.3571], ["Sc", 0.6623, 0.6092, 0.7466], ["Mg", 0.3872, 0.2721, 0.6837], ["O", 0.6304, 0.2278, 0.5809], ["O", 0.3744, 0.0937, 0.5324], ["O", 0.8752, 0.9947, 0.57], ["Mg", 0.9525, 0.7354, 0.4567], ["O", 0.5828, 0.4758, 0.466], ["Mg", 0.044, 0.1588, 0.5675], ["O", 0.5088, 0.2626, 0.8607], ["O", 0.0562, 0.4726, 0.8429], ["O", 0.8123, 0.4209, 0.8665], ["O", 0.5698, 0.667, 0.3996], ["O", 0.8245, 0.551, 0.4316], ["Mg", 0.1085, 0.6789, 0.3811], ["Sc", 0.3086, 0.4015, 0.7615], ["O", 0.6295, 0.4389, 0.7824], ["Mg", 0.9269, 0.2063, 0.4758], ["Mg", 0.946, 0.4822, 0.4573], ["O", 0.8729, 0.1846, 0.7848], ["O", 0.0474, 0.9199, 0.287], ["Mg", 0.1305, 0.4527, 0.3955], ["H", 0.2106, 0.5307, 0.2263], ["H", 0.4323, 0.1933, 0.2536], ["H", 0.8354, 0.5386, 0.2459], ["H", 0.3183, 0.9378, 0.2087], ["H", 0.4341, 0.7433, 0.903], ["H", 0.0012, 0.7708, 0.8898], ["H", 0.4875, 0.1985, 0.8868], ["H", 0.6886, 0.6468, 0.8806]]}, "structure_after_r2scan": {"lattice_angstrom": [[12.271, 0.0, 0.0], [-6.135, 10.627, 0.0], [0.0, 0.0, 25.316]], "sites_fractional": [["Mo", 0.1648, 0.5777, 0.0642], ["Te", 0.8276, 0.2433, 0.9905], ["Te", 0.8275, 0.2409, 0.1351], ["Mo", 0.3265, 0.9089, 0.0645], ["Te", 0.9957, 0.5758, 0.9953], ["Te", 0.9948, 0.5761, 0.1342], ["Mo", 0.1638, 0.0796, 0.0631], ["Te", 0.8269, 0.7427, 0.9915], ["Te", 0.8284, 0.7445, 0.136], ["Mo", 0.3296, 0.4079, 0.0639], ["Te", 0.9946, 0.0763, 0.9921], ["Te", 0.9946, 0.0767, 0.1335], ["Mo", 0.4942, 0.7439, 0.0637], ["Te", 0.1638, 0.4106, 0.9924], ["Te", 0.1603, 0.406, 0.1331], ["Mo", 0.4938, 0.2444, 0.0634], ["Te", 0.1614, 0.9107, 0.993], ["Te", 0.158, 0.9102, 0.1341], ["Mo", 0.6636, 0.579, 0.0643], ["Te", 0.3293, 0.2445, 0.9912], ["Te", 0.3293, 0.2426, 0.1358], ["Mo", 0.8275, 0.9077, 0.0632], ["Te", 0.4956, 0.577, 0.9928], ["Te", 0.4952, 0.5771, 0.135], ["Mo", 0.6645, 0.0772, 0.0627], ["Te", 0.3282, 0.7448, 0.9929], ["Te", 0.3292, 0.7439, 0.1358], ["Mo", 0.8265, 0.4059, 0.0638], ["Te", 0.4939, 0.0759, 0.9932], ["Te", 0.4981, 0.0785, 0.1335], ["Mo", 0.9919, 0.744, 0.0635], ["Te", 0.6618, 0.4115, 0.9932], ["Te", 0.6617, 0.4101, 0.1349], ["Mo", 0.9921, 0.2428, 0.0624], ["Te", 0.6609, 0.9083, 0.9919], ["Te", 0.6624, 0.9105, 0.1347], ["Sc", 0.6637, 0.6313, 0.531], ["O", 0.0029, 0.769, 0.3751], ["Sc", 0.5047, 0.588, 0.6673], ["Sc", 0.4236, 0.0239, 0.7001], ["Mg", 0.7304, 0.2626, 0.5125], ["Mg", 0.3049, 0.6731, 0.3092], ["Mg", 0.3061, 0.0904, 0.605], ["O", 0.8067, 0.3039, 0.4396], ["O", 0.1878, 0.5888, 0.6864], ["Sc", 0.8542, 0.8967, 0.7218], ["Mg", 0.9989, 0.1946, 0.7357], ["O", 0.6, 0.4992, 0.6854], ["Sc", 0.5066, 0.2426, 0.7815], ["O", 0.5833, 0.9137, 0.3976], ["Sc", 0.4011, 0.891, 0.3862], ["Sc", 0.4454, 0.6968, 0.5594], ["Mg", 0.6242, 0.9262, 0.3191], ["O", 0.1358, 0.371, 0.7408], ["Mg", 0.004, 0.7697, 0.6924], ["O", 0.0772, 0.9524, 0.4601], ["Mg", 0.8607, 0.5966, 0.348], ["Mg", 0.8579, 0.3379, 0.3554], ["O", 0.0416, 0.0595, 0.7418], ["O", 0.6737, 0.7553, 0.6918], ["O", 0.0017, 0.7294, 0.8657], ["O", 0.5271, 0.2328, 0.7007], ["O", 0.6875, 0.5813, 0.3366], ["Sc", 0.2121, 0.1107, 0.4989], ["O", 0.2772, 0.6722, 0.3963], ["Mg", 0.3473, 0.39, 0.5913], ["Mg", 0.6115, 0.3751, 0.6369], ["O", 0.4279, 0.2878, 0.6103], ["O", 0.255, 0.0889, 0.6809], ["O", 0.2148, 0.1583, 0.3444], ["O", 0.0836, 0.6787, 0.4642], ["O", 0.3467, 0.3248, 0.5134], ["O", 0.2958, 0.4229, 0.4167], ["O", 0.3387, 0.1609, 0.4373], ["O", 0.341, 0.6013, 0.493], ["O", 0.0813, 0.1878, 0.4886], ["Mg", 0.1656, 0.8611, 0.2877], ["O", 0.3019, 0.8351, 0.7061], ["Sc", 0.8779, 0.3482, 0.8148], ["O", 0.8538, 0.6354, 0.7363], ["Mg", 0.7251, 0.9851, 0.5357], ["O", 0.6684, 0.4844, 0.5686], ["O", 0.0057, 0.4142, 0.626], ["Mg", 0.9399, 0.7539, 0.7975], ["O", 0.4236, 0.6932, 0.8816], ["O", 0.0453, 0.6875, 0.6353], ["O", 0.1632, 0.7082, 0.3062], ["O", 0.4855, 0.2174, 0.2829], ["Sc", 0.7621, 0.4398, 0.7319], ["Mg", 0.4786, 0.6032, 0.834], ["O", 0.4672, 0.5944, 0.753], ["O", 0.3097, 0.4616, 0.8348], ["Mg", 0.9268, 0.9759, 0.4542], ["O", 0.381, 0.9805, 0.6227], ["O", 0.4389, 0.8564, 0.3094], ["O", 0.9085, 0.5968, 0.2727], ["O", 0.7281, 0.3842, 0.3494], ["Sc", 0.5269, 0.0536, 0.573], ["Sc", 0.085, 0.3302, 0.2668], ["O", 0.3206, 0.9627, 0.2405], ["Mg", 0.1467, 0.3928, 0.6578], ["O", 0.0672, 0.4123, 0.472], ["Sc", 0.2402, 0.7489, 0.6368], ["O", 0.6103, 0.7912, 0.5206], ["O", 0.137, 0.0655, 0.5782], ["O", 0.7058, 0.8336, 0.2993], ["O", 0.8059, 0.7926, 0.7871], ["Sc", 0.2969, 0.3642, 0.3371], ["O", 0.2316, 0.3026, 0.2602], ["Sc", 0.6111, 0.8843, 0.6709], ["Mg", 0.4198, 0.3646, 0.4391], ["O", 0.109, 0.3358, 0.3457], ["Sc", 0.7257, 0.1298, 0.74], ["O", 0.89, 0.4604, 0.5369], ["O", 0.3612, 0.0384, 0.7765], ["O", 0.2589, 0.6828, 0.7927], ["O", 0.3922, 0.5656, 0.3218], ["O", 0.7917, 0.2072, 0.672], ["O", 0.8007, 0.7872, 0.4566], ["Mg", 0.3982, 0.6104, 0.4166], ["Mg", 0.9806, 0.5659, 0.879], ["Sc", 0.8628, 0.5764, 0.5836], ["Mg", 0.5974, 0.3964, 0.3157], ["O", 0.7911, 0.0096, 0.7022], ["Sc", 0.5834, 0.6616, 0.3247], ["O", 0.4962, 0.5704, 0.5826], ["O", 0.8032, 0.0393, 0.4605], ["O", 0.3555, 0.8958, 0.4601], ["O", 0.3314, 0.4134, 0.6706], ["O", 0.9384, 0.4632, 0.7485], ["Sc", 0.4832, 0.0369, 0.287], ["O", 0.5831, 0.2681, 0.4759], ["O", 0.6342, 0.5997, 0.8509], ["Sc", 0.2562, 0.7217, 0.4855], ["Mg", 0.4454, 0.0856, 0.4673], ["Mg", 0.6997, 0.6322, 0.4169], ["Mg", 0.0033, 0.5294, 0.6747], ["O", 0.3413, 0.2579, 0.7637], ["O", 0.181, 0.5281, 0.2562], ["Mg", 0.8894, 0.9244, 0.3027], ["Mg", 0.9736, 0.1564, 0.3566], ["Sc", 0.8199, 0.3133, 0.6138], ["Mg", 0.0288, 0.5399, 0.2848], ["O", 0.9579, 0.8849, 0.6602], ["O", 0.0338, 0.1928, 0.6506], ["Mg", 0.3509, 0.7, 0.7246], ["Mg", 0.664, 0.4493, 0.856], ["O", 0.2694, 0.9579, 0.3524], ["Mg", 0.6654, 0.8378, 0.4439], ["O", 0.6383, 0.9846, 0.6032], ["O", 0.5138, 0.0875, 0.3764], ["O", 0.8038, 0.455, 0.6511], ["O", 0.0992, 0.8575, 0.7601], ["O", 0.8567, 0.7223, 0.5522], ["O", 0.4452, 0.7249, 0.6516], ["Sc", 0.2239, 0.391, 0.4931], ["O", 0.5558, 0.9765, 0.7203], ["O", 0.9645, 0.1272, 0.2763], ["Sc", 0.2049, 0.0605, 0.7565], ["Mg", 0.0328, 0.4162, 0.5523], ["Sc", 0.097, 0.9589, 0.3757], ["O", 0.2992, 0.7381, 0.5634], ["Mg", 0.1326, 0.1198, 0.2748], ["Mg", 0.2459, 0.8363, 0.777], ["Sc", 0.3723, 0.1534, 0.3627], ["Mg", 0.8476, 0.0988, 0.6325], ["O", 0.6422, 0.0578, 0.2662], ["Sc", 0.6902, 0.3945, 0.4249], ["O", 0.4569, 0.3538, 0.363], ["O", 0.1794, 0.3767, 0.5713], ["Mg", 0.1171, 0.5169, 0.764], ["O", 0.9505, 0.9954, 0.3754], ["Sc", 0.5117, 0.3151, 0.5369], ["O", 0.699, 0.2653, 0.7771], ["O", 0.8703, 0.2309, 0.55], ["Sc", 0.6844, 0.0932, 0.4198], ["Mg", 0.8175, 0.165, 0.2759], ["O", 0.0031, 0.5064, 0.3723], ["O", 0.608, 0.0711, 0.4985], ["Mg", 0.9422, 0.8934, 0.583], ["O", 0.9279, 0.3474, 0.2767], ["Mg", 0.2476, 0.574, 0.8537], ["Mg", 0.0884, 0.0677, 0.6611], ["O", 0.8112, 0.1549, 0.3563], ["Sc", 0.6734, 0.6209, 0.7522], ["Mg", 0.3909, 0.282, 0.6865], ["O", 0.6341, 0.2432, 0.5821], ["O", 0.3803, 0.1093, 0.5347], ["O", 0.88, 0.0094, 0.5719], ["Mg", 0.9581, 0.7522, 0.4568], ["O", 0.5895, 0.4961, 0.4676], ["Mg", 0.0504, 0.1734, 0.5702], ["O", 0.5172, 0.2794, 0.8638], ["O", 0.0613, 0.4836, 0.8461], ["O", 0.8146, 0.4398, 0.8652], ["O", 0.5745, 0.6845, 0.4008], ["O", 0.8299, 0.5685, 0.4311], ["Mg", 0.1149, 0.694, 0.3823], ["Sc", 0.3069, 0.4063, 0.7624], ["O", 0.629, 0.4392, 0.7805], ["Mg", 0.9336, 0.2204, 0.4789], ["Mg", 0.9499, 0.4974, 0.4583], ["O", 0.8764, 0.1949, 0.7873], ["O", 0.0558, 0.9392, 0.2861], ["Mg", 0.1365, 0.4686, 0.3974], ["H", 0.222, 0.5532, 0.2224], ["H", 0.4298, 0.2107, 0.2546], ["H", 0.8395, 0.5527, 0.2487], ["H", 0.3229, 0.9054, 0.215], ["H", 0.4517, 0.7812, 0.8779], ["H", 0.0455, 0.8021, 0.8878], ["H", 0.5101, 0.2189, 0.8896], ["H", 0.7009, 0.6816, 0.8614]]}, "definitions": "The barrier for holes is the channel's valence edge less the insulator's, and that for electrons is the insulator's conduction edge less the channel's. By our own rule, the glass's valence edge passes over one filled level for every 20 anions, which in oxides usually puts it 0.2 to 0.7 eV under the highest, and with nitrogen can put it further. Its conduction edge passes over up to as many empty levels that are spread over fewer than ten atoms.", "run_times": ["r²SCAN and HSE06 on the channel in our DFT code, 2 runs (3 to 12 atoms): 17 to 235 s each on 16 vCPUs (AMD EPYC, Intel Xeon).", "melt, quench and vibrations of the glass with PET-MAD, 6 runs (121 atoms): 1,260 to 1,463 s each on 4 vCPUs (Intel Xeon).", "r²SCAN relaxation of the glass in our DFT code, 6 runs (121 atoms): 121 to 938 s each on 16 vCPUs (AMD EPYC).", "levels of the glass in our DFT code, once with HSE06 and twice with dielectric-dependent PBE0, 6 runs (121 atoms): 305 to 726 s each on 16 vCPUs (AMD EPYC, Intel Xeon).", "melt and quench of the film with PET-MAD, 16 runs (177 atoms): 2,925 to 3,679 s each on 4 vCPUs (AMD EPYC).", "relaxation of the sheet on the film with PET-MAD and D3, 16 runs (213 atoms): 441 to 1,087 s each on 4 vCPUs (AMD EPYC, Intel Xeon).", "r²SCAN+rVV10 relaxation of the stack in our DFT code, 16 runs (213 atoms): 95 to 365 s each on 16 vCPUs (AMD EPYC, Intel Xeon)."]}